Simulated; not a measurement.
{"formula": "Zr4CN", "space_group": "Imma", "property": "orbital make-up of the electronic states", "method": {"name": "r²SCAN, with Löwdin's projections of the states", "program": "our DFT code", "known_error": "In our tests on 61 crystals, our DFT code and VASP agreed within 0.05 eV on a centre and 1 point on a share nine times in ten, but another choice of orbitals often changes a share by 10 to 60% of itself, and typically moves a centre by 0.1 eV, or by 0.3 for an early metal's d and 0.7 for a metal's p."}, "notes": ["Our DFT code projects the states on free atoms' orbitals, made orthogonal by Löwdin's method, and our own script averages over energy, so counts and shares are approximate.", "A shell's centre is the mean energy of the middle 80% of its filled states, over all its element's atoms, and its marks are the means around their 10% and 90% points. Its count includes its share of the bonds, so a formally empty shell has one too.", "What a shell has below the lowest energy that is counted, as in the 2s bands of N, O and F, is left out, so its count can be short.", "Energies are from the Fermi level, and states are counted down to −12 eV. A shell may have gaps between its marks, so its centre is a mean and needn't be a level. Weight in a distant band can pull a mark far out, and the centre too.", "Densities of states are of both spins, and are converged to about 5%, except beside narrow peaks and in dips. Those at the Fermi level are averaged over about 0.1 eV, so beside a steep edge they take in its tail.", "The rest of the states lies in shells that aren't named, such as most elements' outer s, or in no orbital, as between the atoms. Most metals' empty p shells aren't projected on, so their neighbours' counts and shares take in part of that weight."], "caution": "The crystal's structure or ground state is in some doubt; see the notes after the results.", "structure": {"cell": {"a": 6.603, "b": 6.585, "c": 9.294}, "sites": [["Zr", "8h", 0, 0.0087, 0.2447], ["Zr", "8i", 0.2367, 0.25, 0.0049], ["C", "4c", 0.25, 0.25, 0.25], ["N", "4a", 0, 0, 0]], "relaxed_in": "r²SCAN", "starting_structure": "a calculated one from the Alexandria database"}, "values": {"filled_shells": {"Zr 4d": {"electrons_per_atom": 2.8, "centre_eV": -2.41, "lower_mark_eV": -6.0, "upper_mark_eV": -0.6}, "C 2p": {"electrons_per_atom": 3.3, "centre_eV": -3.69, "lower_mark_eV": -4.7, "upper_mark_eV": -2.4}, "N 2p": {"electrons_per_atom": 4.0, "centre_eV": -5.26, "lower_mark_eV": -5.9, "upper_mark_eV": -3.8}}, "states_at_the_fermi_level_per_eV_per_atom": 0.41, "mean_states_per_eV_per_atom_in_ranges_from_the_fermi_level": {"−1.5 to 0 eV": 0.64, "−0.3 to 0 eV": 0.4, "0 to 0.3 eV": 0.61, "0 to 1.5 eV": 0.64}, "shares_at_the_fermi_level_percent": {"Zr 4d": 88, "C 2p": 2, "N 2p": 2, "the rest": 7}, "states_at_the_fermi_level_per_eV_per_atom_of_its_element": {"Zr 4d": 0.54, "C 2p": 0.061, "N 2p": 0.057}}, "ground_state": {"method": "r²SCAN", "program": "our DFT code", "energy_above_hull_meV_per_atom": 42, "magnetic_order": "ferromagnetic", "kind_of_order_is_decided_in_this_method": false}, "notes_on_the_results": {"notes": ["Within 1.5 eV of the Fermi level the density of states, per eV and atom and averaged over about 0.1 eV, is highest (1.18) at −1.10 eV. It stays above half of that from −2.08 to −0.83 eV, which reaches beyond those 1.5 eV. Within 1.5 eV of the Fermi level it is lowest (0.23) at +1.15 eV.", "The remaining notes are on the crystal's structure and ground state.", "Another structure of this formula, one from Alexandria in space group I4_1md, lies 8 meV per atom below the crystal.", "The magnetic order is undecided, since the lowest states are too close to rank with confidence. DFT often gives a metal weak moments that the real one lacks, so this one's may not be real."]}, "run_times": {"this_property": ["Our DFT code, r²SCAN single point with density of states (12 atoms, 8×8×8 k-mesh, 14×14×14 k-mesh for the density of states, spin-polarised): 1.9 min on 16 vCPUs (AMD EPYC)."]}}